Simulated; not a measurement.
{"formula": "ErMgAg", "space_group": "P-62m", "property": "electric field gradients and quadrupole couplings", "method": {"name": "r²SCAN", "program": "our DFT code", "known_error": "In our tests on 74 crystals, 83 quadrupole couplings of various elements lay typically 10% from the measured ones, and within 25% four times in five, though small ones can be far off."}, "notes": ["The gradients are for atoms at rest. Vzz is the tensor's principal value of largest size. A coupling is the size of eQVzz/h, for the isotope's tabulated quadrupole moment Q (Stone, IAEA, INDC(NDS)-0833, 2021). A site's number counts its element's sites in the structure's order.", "In our tests on five metals of lanthanides with 4f in the core, each relaxed in both codes, our DFT code's and VASP's gradients at atoms other than the lanthanide and Pt differed by up to a quarter, and small ones and their asymmetries by more.", "Any hyperfine field from the 4f moments of Er is left out.", "The remaining notes are on the crystal's structure and ground state.", "Er is calculated as trivalent, with its 4f electrons held in the core, so their moment and levels are left out. Its PAW file is pslibrary's, regenerated with an added f projector that was set by agreement with VASP."], "caution": "Some of these results are doubtful; see the notes after them.", "values": {"sites": {"Er": {"Vzz_1e21_V_per_m2": null}, "Mg": {"Vzz_1e21_V_per_m2": -0.18, "asymmetry": 0.37, "Vzz_axis": "at right angles to c", "isotope": "25Mg", "quadrupole_coupling_size_MHz": 0.866, "highest_NQR_line_MHz": 0.253}, "Ag1": {"Vzz_1e21_V_per_m2": null}, "Ag2": {"Vzz_1e21_V_per_m2": 4.69, "asymmetry": 0.0}}}, "structure": {"cell": {"a": 7.564, "c": 4.136}, "sites": [["Er", "3f", 0.4138, 0, 0], ["Mg", "3g", 0.7546, 0, 0.5], ["Ag", "1a", 0, 0, 0], ["Ag", "2d", "1/3", "2/3", 0.5]], "relaxed_in": "r²SCAN", "starting_structure": "a calculated one from the Materials Project"}, "ground_state": {"method": "r²SCAN", "program": "our DFT code", "energy_above_hull_meV_per_atom": 0, "magnetic_order_without_4f_moments": "none"}, "notes_on_the_results": {"notes": ["In 10²¹ V/m², Vzz comes out as +5.78 (asymmetry 0.47) at Er. That isn't given as a value, since the 4f electrons are frozen as a round shell, which leaves out their own gradient.", "In 10²¹ V/m², Vzz comes out as +1.26 (asymmetry 0.00) at Ag1. That isn't given as a value, since it changes much with the k-points.", "At Mg, a coarser mesh of k-points changes the gradient by 14%.", "At Ag2, a coarser mesh of k-points may change the gradient by up to a quarter, or by 0.04 × 10²¹ V/m² where it is small."]}, "run_times": {"this_property": ["Our DFT code, r²SCAN single point with electric field gradients (9 atoms, 2,420 k-points): 20 s on 16 vCPUs (AMD EPYC).", "Our DFT code, r²SCAN single point with electric field gradients (9 atoms, 1,215 k-points): 29 s on 4 vCPUs (AMD EPYC).", "Together these used 7.3 vCPU-minutes."]}}